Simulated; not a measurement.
{"formula": "Ag2InSe3", "space_group": "Cc", "property": "band gap", "method": {"name": "HSE06, without phonons or spin–orbit coupling", "program": "dft", "known_error": "In our tests HSE06 closed several narrow gaps, of up to 0.3 eV, and an optical one of 0.75 eV. A zero can also be false where the real crystal has a lower symmetry."}, "notes": ["The calculation keeps the crystal's symmetry, so it could miss a gap that needs orbitals or charges to order, or atoms to pair."], "structure": {"cell": {"a": 7.326, "b": 12.797, "c": 7.252, "beta": 108.99}, "sites": [["Ag", "4a", 0, 0.0824, 0], ["Ag", "4a", 0.0129, 0.253, 0.5017], ["In", "4a", 0.0202, 0.4141, 0.0127], ["Se", "4a", 0.3919, 0.414, 0.1263], ["Se", "4a", 0.3856, 0.2512, 0.6268], ["Se", "4a", 0.3829, 0.0812, 0.1308]], "relaxed_in": "r²SCAN+rVV10", "starting_structure": "a guess, made by putting other elements into a known structure and scaling its cell"}, "values": {"band_gap_eV": 0.0, "band_gap_with_spin_orbit_eV": null}, "ground_state": {"method": "r²SCAN+rVV10", "program": "dft", "energy_above_hull_meV_per_atom": 72, "band_gap_eV": 0.0, "magnetic_order": "none"}, "notes_on_the_results": {"notes": ["HSE06 with spin–orbit coupling wasn't run, since so plain a metal would have no gap with it either."]}, "run_times": {"this_property": ["HSE06 single point with band energies (12 atoms, 60 k-points, bands at 9 k-points): 59 s on 16 vCPUs (AMD EPYC).", "HSE06 single point (12 atoms, 60 k-points): 65 s on 16 vCPUs (AMD EPYC).", "Together these used 33 vCPU-minutes."]}}